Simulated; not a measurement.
{"formula": "BaYFe4O7", "space_group": "C2", "property": "orbital make-up of the electronic states", "method": {"name": "r²SCAN+U (U = 2.5 eV on Fe), with Löwdin's projections of the states", "program": "our DFT code", "known_error": "In our tests on eleven compounds of Cr to Ni, VASP's U, which acts on other orbitals than our DFT code's, gave the d states 1 to 9 points more of the valence edge, in one made the lowest empty state another band's, and moved the d states' centre up by up to 0.4 eV and the anion's p down by up to 0.6 in the five where those were compared, while another choice of orbitals often changes a share by 10 to 60% of itself."}, "notes": ["Our DFT code projects the states on free atoms' orbitals, made orthogonal by Löwdin's method, and our own script averages over energy, so counts and shares are approximate.", "A shell's centre is the mean energy of the middle 80% of its filled states, over all its element's atoms, and its marks are the means around their 10% and 90% points. Its count includes its share of the bonds, so a formally empty shell has one too.", "What a shell has below the lowest energy that is counted, as in the 2s bands of N, O and F, is left out, so its count can be short.", "Energies are from the valence-band top, and states are counted down to −12 eV, or −17 for Ba 5p. A shell may have gaps between its marks, so its centre is a mean and needn't be a level. Weight in a distant band can pull a mark far out, and the centre too.", "The U lowers the filled states of the shell that it acts on and raises the empty ones, so these figures depend on its size.", "The shares of the highest filled and the lowest empty state are means over any states that are degenerate with them. Those within 0.3 eV can differ, since a flatter band nearby can outweigh that state.", "The rest of the states lies in shells that aren't named, such as most elements' outer s, or in no orbital, as between the atoms. Most metals' empty p shells aren't projected on, so their neighbours' counts and shares take in part of that weight.", "The empty d shell of Ba is projected on for the shares, and not for the counts.", "The d shells of Ba and Y are wide enough to take in part of the neighbours' states, so their weight in the filled states can be too high.", "These states are calculated without spin–orbit coupling, which would split Ba 5p.", "The remaining notes are on the crystal's structure and ground state.", "In our tests on oxides, the gap in r²SCAN with a U missed measured ones by 0.5 eV on average, and was about as often too wide as too narrow.", "r²SCAN+U can choose the wrong magnetic order, or give one to a crystal that really has none.", "With a U, an order of the d orbitals can distort a crystal far more than it really does."], "caution": "The crystal's structure or ground state is in some doubt; see the notes after the results.", "structure": {"cell": {"a": 8.54, "b": 9.407, "c": 6.028, "beta": 132.32}, "sites": [["Ba", "2a", 0, 0, 0], ["Y", "2b", 0, 0.2525, 0.5], ["Fe", "4c", 0.0235, 0.6464, 0.7466], ["Fe", "4c", 0.2449, 0.3888, 0.2599], ["O", "2a", 0, 0.5218, 0], ["O", "2b", 0, 0.0151, 0.5], ["O", "2b", 0, 0.4977, 0.5], ["O", "4c", 0.1965, 0.7781, 0.4074], ["O", "4c", 0.2011, 0.2292, 0.0033]], "relaxed_in": "r²SCAN+U (U = 2.5 eV on Fe)", "starting_structure": "a calculated one from the Materials Project"}, "values": {"filled_shells": {"Ba 5p": {"electrons_per_atom": 5.9, "centre_eV": -12.85, "lower_mark_eV": -13.0, "upper_mark_eV": -12.3}, "Y 4d": {"electrons_per_atom": 1.2, "centre_eV": -4.42, "lower_mark_eV": -6.3, "upper_mark_eV": -2.3}, "Fe 3d": {"electrons_per_atom": 6.1, "centre_eV": -4.64, "lower_mark_eV": -7.1, "upper_mark_eV": -1.1}, "O 2p": {"electrons_per_atom": 5.2, "centre_eV": -4.03, "lower_mark_eV": -6.3, "upper_mark_eV": -2.0}}, "shares_within_0.3_eV_of_the_valence_band_top_percent": {"Fe 3d": 79, "O 2p": 16, "Ba 5d": 1, "Y 4d": 1, "the rest": 3}, "shares_within_0.3_eV_of_the_conduction_band_bottom_percent": {"Fe 3d": 82, "O 2p": 12, "Y 4d": 1, "Ba 5d": 1, "the rest": 4}, "shares_of_the_highest_filled_state_percent": {"Fe 3d": 77, "O 2p": 20, "Y 4d": 1, "Ba 5d": 1, "the rest": 2}, "shares_of_the_lowest_empty_state_percent": {"Fe 3d": 81, "O 2p": 12, "Y 4d": 2, "Ba 5d": 1, "the rest": 4}}, "ground_state": {"method": "r²SCAN+U", "program": "our DFT code", "energy_above_hull_meV_per_atom": 48, "magnetic_order": "antiferromagnetic"}, "notes_on_the_results": {"notes": ["The highest energy at which Ba 5p holds most of the states is −12.64 eV, and the next band begins 5.30 eV above that.", "The remaining notes are on the crystal's structure and ground state.", "The crystal's relaxation began in space group I-4 with 13 atoms in the primitive cell, and didn't keep that symmetry.", "The lowest calculated mixture of competing phases rests on the fitted energy of Fe, with which that metal's compounds are usually off by 0.1 eV for each of its atoms, and seldom by over 0.3. Alloys and other metal-rich compounds of Fe are left out in r²SCAN+U, and one of them might lower the mixture.", "The electrons with a U may settle in several states, and this is the lowest that a search found in this cell."]}, "run_times": {"this_property": ["Our DFT code, r²SCAN+U single point with density of states, 2 runs (26 atoms, 48 k-points, 567-point k-mesh for the density of states, spin-polarised): 3.3 to 3.8 min each on 16 vCPUs (AMD EPYC).", "Of these, the runs added for the analysis of the shells (methods run: r²SCAN+U) used 61 vCPU-minutes.", "Of these, the runs added for the analysis of the band edges (methods run: r²SCAN+U) used 53 vCPU-minutes.", "A calculation may also rest on runs that weren't added for it."]}}